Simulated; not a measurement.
{"formula": "Sc2Ni6Al", "space_group": "P-3m1", "property": "optical response and colour of a metal", "method": {"name": "r²SCAN", "program": "dft", "known_error": "In our tests on 21 metals, its reflectance near 633 nm missed the measured one by 4 percentage points in the median, but by 19 to 28 in copper, TiN and AuAl₂, and in an earlier test by 38 in VN."}, "notes": ["The spectrum is that of independent particles, without local fields or spin–orbit coupling. The free electrons' damping isn't calculated, but taken as 0.1 eV. The transitions between bands are smeared by 0.1 eV, and their lifetimes, which would smooth peaks and dips, are left out.", "A reflectance is a flat surface's at normal incidence, and the colour is that of its mirror reflection in daylight. They and ε are means over polarisations. The film is free-standing and has that mean ε, and the sunlight is AM1.5G. The sphere is far smaller than the wavelength, and a value for a range is a mean over photon energy.", "The lowest plasmon is taken as the first energy at which ε₁ rises through zero with an ε₂ under 2, or under 5 if that zero is sharp. The strongest peak of energy loss can lie far higher. Over 8 eV ε₁ often grazes zero, so the plasmon can be many eV wide, and another zero could have counted. Its energy hasn't been tested against measurement."], "structure": {"cell": {"a": 5.038, "c": 5.397}, "sites": [["Sc", "2d", "1/3", "2/3", 0.162], ["Ni", "6i", 0.1751, 0.8249, 0.6715], ["Al", "1a", 0, 0, 0]], "relaxed_in": "r²SCAN", "starting_structure": "a calculated one from the Alexandria database"}, "values": {"unscreened_plasma_energy_of_free_electrons_eV": 3.7, "least_unscreened_plasma_energy_over_polarisations_eV": 3.11, "polarisation_of_plasmon_and_onset": "along c", "lowest_plasmon_eV": 11.76, "interband_onset_eV": null, "reflectance_percent": {"450 nm": 58, "550 nm": 59, "633 nm": 62, "650 nm": 63}, "permittivity_at_633_nm": {"ε1": -6.8, "ε2": 23}, "interband_ε2": {"0.5 eV": 87, "0.75 eV": 41, "1 eV": 37, "1.25 eV": 38, "1.5 eV": 33, "2 eV": 22, "3 eV": 11, "5 eV": 6.4}, "plasmonic_quality_−ε1/ε2_at_633_nm": 0.3, "colour_CIELAB": {"L*": 82, "a*": 1, "b*": 2, "C*": 2}, "sunlight_absorbed_by_an_opaque_piece_percent": 37, "daylight_through_a_10_nm_film_percent": 21, "width_of_hyperbolic_range_eV": 0.0, "absorption_of_a_small_sphere_in_water_um2_per_um3": {"400 to 700 nm": 16, "700 to 1350 nm": 4.2}, "mean_interband_ε2_from_800_to_2500_nm": 42}, "ground_state": {"method": "r²SCAN", "program": "dft", "energy_above_hull_meV_per_atom": 81, "magnetic_order": "none"}, "notes_on_the_results": {"notes": ["The free electrons' plasma energy is 3.70 eV (3.1 across c and 4.7 along c). The plasmon is given for light polarised along c, where the crystal conducts best. That polarisation's ε₁ first rises through zero at 3.31 eV, but with an ε₂ of 11 that is too damped to count as a plasmon. The lowest zero that is sharp, or has little loss, is the plasmon at 11.76 eV.", "For light polarised along c, the ε₂ of the transitions between bands is already over 1 at 0.3 eV, the lowest energy that is looked at, so no onset is given. A clear window, in which it stays under 1 just above the plasmon, is looked for only where the plasmon lies under 5 eV.", "The absorption of a small sphere of it in water has no strong, clear peak between 0.5 and 5 eV, but rises to 85 μm² per μm³ by 5 eV. The sphere's plasmon needs ε₁ near −3.5 and a small ε₂.", "From 0.93 eV to 1.33 eV, ε₁ is negative for one polarisation and positive for another, and that is the widest of several such stretches. But to count as hyperbolic it has to be larger in size than ε₂ in both, and no such range is 0.05 eV wide. Within that stretch it comes nearest at 1.16 eV, where ε is 4.2 + 40i across c and −6.3 + 36i along c."]}, "run_times": {"this_property": ["r²SCAN single point with independent-particle optics (9 atoms, 600 k-points, 146 bands, k·p interpolation between the k-points): 2.4 min on 4 vCPUs (Intel Xeon)."]}}